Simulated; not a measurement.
{"material": "MgIn on CdSe(0001)", "family": "metallic compounds on III–V and II–VI semiconductors", "design": {"semiconductor": "CdSe", "face": "(0001)", "contact": "MgIn"}, "name": "MgIn on CdSe(0001)", "semiconductor": "CdSe", "semiconductor_face": "(0001)", "contact": "MgIn", "contact_structure": "relaxed from COD 1538230", "contact_space_group": "P4/mmm", "spin": "none, so any magnetic order is left out", "terminating_element": null, "segregated_element": null, "method": "Periodic cells of alternating semiconductor and contact, each with two interfaces and its own orientation of the contact, which takes the strain. The learned potential PET-MAD chose each cell's endings and arrangement. Our DFT code then relaxed all but the semiconductor's middle in r²SCAN (PAW, 480 eV). A barrier joins r²SCAN's Fermi level to the bulk's HSE06 band edges through the electrostatic potential in that middle, with spin–orbit coupling in the valence edge. It is the named face's, and the interface energy is the mean of that face's and the opposite one's. The interface energy is against the bulk semiconductor and the strained contact, whose strain energy is the learned potential's, at the chemical potentials given, which are in the middle of any range that is left free, and against the pure element for any added atoms. That with no reservoir has each cell at the potentials that favour it least, of those that the two crystals allow. A relaxation has settled once its forces are under 0.12 eV/Å and the next step promises under 0.03 eV, or once they are under 0.35 eV/Å and two steps have gained under 0.03 eV.", "check_against_measurements": {"summary": "This method failed its comparison with measurements on such contacts. Against 47 published barriers of cleanly laid contacts on III–V crystals, nearly all pure metals and two on an antimony-covered face, it was 0.30 eV off (root mean square), and 0.19 eV too low on average. The difference between two contacts on one crystal was 0.22 eV off, which is worse than the 0.17 eV of predicting none, though the difference between two semiconductors under one metal did beat that. These compounds, the ordered alloys and interface energies are unchecked. So these values are this method's, and aren't known to be a real contact's.", "properties": {}}, "notes": ["on this polar face the barrier is rough, as the potential's slope in the semiconductor's middle is followed in a straight line to the face", "every interface is clean and at 0 K; the search lets the outer 3 to 4 Å of each crystal mix, which for a reactive metal can take up most or all of the contact, as that may be only 11 Å thick", "the search is short and can miss the lowest arrangement, and the barriers have no image lowering or band bending", "the k-mesh is shifted to leave out the zone's centre, so states at a band's very edge aren't sampled; a negative barrier means that the Fermi level lies in the band, and its size is rough", "VASP supplied the band edges' small steps from the k-mesh to the true extrema, and the spin–orbit shift", "the search could add or remove outer atoms, so the element that meets the contact needn't be the one that usually ends this face", "the comparison with measurements above has no II–VI crystal; in a separate one, electron barriers on ZnS, ZnTe and CdTe were nearly 0.4 eV too low"], "caution": "Some of these results are doubtful; see the notes after them.", "electron_barrier_eV": -0.35, "hole_barrier_eV": 1.77, "hse06_band_gap_eV": 1.41, "interface_energy_J_per_m2": -0.87, "interface_energy_with_no_reservoir_J_per_m2": -0.28, "values_are": "means over the cells", "cells_without_a_result": 0, "barrier_standard_error_eV": 0.11, "barrier_standard_error_is": "from these cells' scatter", "chemical_potentials_against_the_elements_eV": {"Cd": -0.76, "Se": -0.76, "Mg": -0.14, "In": -0.14}, "cells": [{"contact_face": "(111)", "contact_strains_percent": [5.8, 3.2], "area_angstrom2": 98.1, "formula": "Cd41In24Mg27Se51", "electron_barrier_eV": -0.35, "hole_barrier_eV": 1.76, "interface_energy_J_per_m2": -0.97, "rough_electron_barrier_at_the_opposite_face_eV": -0.31, "k_mesh": [4, 2, 1], "largest_force_eV_per_angstrom": 0.058, "relaxation_settled": true, "thickest_mixed_layer_angstrom": 5.1, "contact_atoms": 51, "contact_atoms_over_3.6_angstrom_from_the_semiconductors": 22, "structure_from_the_learned_potential": {"lattice_angstrom": [[-8.692, 0.0, 0.0], [2.173, -11.292, 0.0], [-5.01, 4.738, 40.257]], "species": ["In", "In", "In", "In", "Se", "Se", "In", "In", "Se", "Cd", "Mg", "Mg", "Mg", "In", "Cd", "Mg", "In", "Se", "Se", "Se", "Se", "Cd", "Mg", "Cd", "Cd", "Mg", "Mg", "Se", "Se", "Se", "Se", "Se", "Se", "Cd", "Cd", "Cd", "Cd", "Cd", "Cd", "Se", "Se", "Se", "Se", "Se", "Se", "Cd", "Cd", "Cd", "Cd", "Cd", "Cd", "Se", "Se", "Se", "Se", "Se", "Se", "Cd", "Cd", "Cd", "Cd", "Cd", "Cd", "Se", "Se", "Se", "Se", "Se", "Se", "Cd", "Cd", "Cd", "Cd", "Cd", "Cd", "Se", "Se", "Se", "Se", "Se", "Se", "Cd", "Cd", "Cd", "Cd", "Cd", "Cd", "Se", "Se", "Se", "Se", "Se", "Se", "Cd", "Cd", "Cd", "Cd", "Cd", "Cd", "Mg", "Se", "Se", "Se", "Se", "Se", "Se", "Mg", "Mg", "Mg", "Mg", "Mg", "Mg", "Se", "In", "Se", "In", "Mg", "In", "In", "In", "In", "In", "In", "Mg", "Mg", "Mg", "Mg", "In", "In", "In", "In", "Mg", "Mg", "Mg", "Mg", "In", "In", "In", "In", "Mg", "Mg", "Mg", "Mg"], "cartesian_positions_angstrom": [[-5.85, -7.19, -18.285], [-1.517, -10.092, -17.967], [-2.859, -4.622, -17.799], [-7.43, -1.885, -16.621], [-6.232, -10.471, -16.665], [-6.482, -5.119, -16.377], [-4.019, -8.838, -16.468], [-3.825, -0.727, -15.727], [-0.515, -7.662, -15.673], [-1.433, -2.896, -15.943], [-4.519, -3.738, -15.37], [0.774, -9.849, -14.823], [-7.298, -6.428, -14.398], [-6.404, -1.477, -13.908], [-3.241, -10.097, -14.07], [-1.923, -6.592, -13.844], [-1.937, -1.235, -13.583], [-3.997, -5.173, -13.162], [-6.525, -8.426, -12.874], [-0.001, -5.161, -12.589], [-2.159, -8.573, -12.199], [-8.368, -0.118, -12.276], [-2.147, -3.674, -11.994], [-6.438, -3.36, -11.882], [-4.206, -1.007, -11.845], [-4.395, -7.383, -11.754], [0.13, -7.544, -11.486], [-6.492, -11.303, -9.526], [-2.186, -3.719, -9.412], [-4.354, -0.042, -9.333], [-6.523, -3.756, -9.3], [-4.421, -7.459, -9.23], [0.01, -7.542, -9.017], [-6.487, -8.903, -8.377], [-0.042, -4.957, -8.394], [-2.257, -8.813, -8.421], [-4.32, -4.941, -8.374], [-6.548, -1.219, -8.397], [-2.136, -1.206, -8.412], [-6.519, -8.782, -5.757], [0.0, -5.018, -5.757], [-2.173, -8.782, -5.757], [-4.346, -5.018, -5.757], [-6.519, -1.255, -5.757], [-2.173, -1.255, -5.757], [-4.346, -7.528, -4.877], [-6.519, -3.764, -4.877], [0.0, -7.528, -4.877], [-2.173, -3.764, -4.877], [-4.346, 0.0, -4.877], [0.0, 0.0, -4.877], [-4.346, -7.528, -2.212], [-6.519, -3.764, -2.212], [0.0, -7.528, -2.212], [-2.173, -3.764, -2.212], [-4.346, 0.0, -2.212], [0.0, 0.0, -2.212], [-6.519, -8.782, -1.332], [0.0, -5.018, -1.332], [-2.173, -8.782, -1.332], [-4.346, -5.018, -1.332], [-6.519, -1.255, -1.332], [-2.173, -1.255, -1.332], [-6.519, -8.782, 1.332], [0.0, -5.018, 1.332], [-2.173, -8.782, 1.332], [-4.346, -5.018, 1.332], [-6.519, -1.255, 1.332], [-2.173, -1.255, 1.332], [-4.346, -7.528, 2.212], [-6.519, -3.764, 2.212], [0.0, -7.528, 2.212], [-2.173, -3.764, 2.212], [-4.346, 0.0, 2.212], [0.0, 0.0, 2.212], [-4.346, -7.528, 4.877], [-6.519, -3.764, 4.877], [0.0, -7.528, 4.877], [-2.173, -3.764, 4.877], [-4.346, 0.0, 4.877], [0.0, 0.0, 4.877], [-6.519, -8.782, 5.757], [0.0, -5.018, 5.757], [-2.173, -8.782, 5.757], [-4.346, -5.018, 5.757], [-6.519, -1.255, 5.757], [-2.173, -1.255, 5.757], [-6.605, -8.792, 8.41], [0.113, -5.015, 8.399], [-2.16, -8.928, 8.431], [-4.15, -5.1, 8.566], [-6.64, -1.2, 8.476], [-2.272, -1.145, 8.456], [-1.935, -3.605, 9.169], [-6.405, -3.721, 9.154], [-4.357, -7.774, 9.193], [-0.08, -7.522, 9.23], [2.057, -11.241, 9.438], [-4.482, -0.085, 9.52], [-4.014, -5.304, 11.327], [-6.144, -4.02, 11.792], [-0.282, -7.258, 11.84], [-2.047, -3.638, 11.914], [1.74, -10.733, 12.076], [-4.357, -7.742, 11.929], [-4.547, -0.084, 12.232], [-2.144, -8.764, 12.824], [0.255, -4.856, 12.893], [-6.778, -8.149, 12.854], [-4.423, -2.61, 13.164], [-1.445, -1.46, 13.322], [-6.949, -0.073, 13.253], [-7.825, -2.338, 14.305], [-3.44, -4.902, 15.008], [-7.335, -6.373, 14.847], [-2.044, -8.337, 15.701], [-6.418, -4.105, 15.73], [-4.759, -9.867, 15.744], [-2.974, -1.794, 15.844], [-0.252, -10.4, 17.329], [-5.442, -0.952, 17.139], [-1.197, -4.214, 16.851], [-4.86, -6.935, 16.68], [-3.211, -9.378, 18.257], [-4.181, -4.012, 17.941], [0.419, -7.122, 17.186], [0.114, -1.071, 16.506], [-6.341, -9.156, 18.321], [-7.369, -3.378, 18.476], [-2.296, -6.526, 18.426], [-4.268, -0.277, 19.945], [-1.38, -8.61, 20.661], [-1.684, -2.107, 18.942], [-5.902, -6.327, 19.447], [-7.285, -0.398, 19.497], [-4.399, -8.798, 20.945], [-4.878, -3.234, 20.674], [-0.07, -5.739, 20.256], [-1.409, 0.458, 20.414], [-7.272, -8.343, 21.846], [-7.9, -2.766, 21.368], [-3.327, -5.803, 21.176], [-2.956, -12.286, 22.799]]}, "structure_relaxed_in_r2scan": {"lattice_angstrom": [[-8.692, 0.0, 0.0], [2.173, -11.292, 0.0], [-5.088, 4.749, 40.244]], "species": ["In", "In", "In", "In", "Se", "Se", "In", "In", "Se", "Cd", "Mg", "Mg", "Mg", "In", "Cd", "Mg", "In", "Se", "Se", "Se", "Se", "Cd", "Mg", "Cd", "Cd", "Mg", "Mg", "Se", "Se", "Se", "Se", "Se", "Se", "Cd", "Cd", "Cd", "Cd", "Cd", "Cd", "Se", "Se", "Se", "Se", "Se", "Se", "Cd", "Cd", "Cd", "Cd", "Cd", "Cd", "Se", "Se", "Se", "Se", "Se", "Se", "Cd", "Cd", "Cd", "Cd", "Cd", "Cd", "Se", "Se", "Se", "Se", "Se", "Se", "Cd", "Cd", "Cd", "Cd", "Cd", "Cd", "Se", "Se", "Se", "Se", "Se", "Se", "Cd", "Cd", "Cd", "Cd", "Cd", "Cd", "Se", "Se", "Se", "Se", "Se", "Se", "Cd", "Cd", "Cd", "Cd", "Cd", "Cd", "Mg", "Se", "Se", "Se", "Se", "Se", "Se", "Mg", "Mg", "Mg", "Mg", "Mg", "Mg", "Se", "In", "Se", "In", "Mg", "In", "In", "In", "In", "In", "In", "Mg", "Mg", "Mg", "Mg", "In", "In", "In", "In", "Mg", "Mg", "Mg", "Mg", "In", "In", "In", "In", "Mg", "Mg", "Mg", "Mg"], "cartesian_positions_angstrom": [[-5.778, -7.206, -18.263], [-1.273, -10.135, -17.926], [-2.904, -4.688, -17.809], [-7.558, -1.901, -16.746], [-6.264, -10.444, -16.573], [-6.446, -5.151, -16.372], [-3.919, -8.967, -16.516], [-3.851, -0.816, -15.734], [-0.535, -7.634, -15.665], [-1.502, -2.97, -15.886], [-4.513, -3.747, -15.358], [0.695, -9.812, -14.771], [-7.314, -6.408, -14.382], [-6.493, -1.523, -14.023], [-3.251, -10.175, -14.039], [-1.95, -6.56, -13.862], [-1.952, -1.177, -13.563], [-4.019, -5.155, -13.11], [-6.549, -8.373, -12.835], [-0.013, -5.129, -12.582], [-2.167, -8.554, -12.218], [-8.346, -0.008, -12.348], [-2.154, -3.64, -12.017], [-6.377, -3.391, -11.964], [-4.312, -0.983, -11.897], [-4.397, -7.384, -11.757], [0.093, -7.504, -11.493], [-6.473, -11.294, -9.533], [-2.167, -3.71, -9.406], [-4.344, -0.039, -9.34], [-6.516, -3.747, -9.329], [-4.411, -7.448, -9.217], [0.014, -7.536, -9.008], [-6.48, -8.903, -8.399], [-0.023, -4.945, -8.42], [-2.253, -8.815, -8.456], [-4.318, -4.916, -8.398], [-6.542, -1.218, -8.42], [-2.115, -1.19, -8.443], [-6.519, -8.782, -5.757], [0.0, -5.018, -5.757], [-2.173, -8.782, -5.757], [-4.346, -5.018, -5.757], [-6.519, -1.255, -5.757], [-2.173, -1.255, -5.757], [-4.346, -7.528, -4.877], [-6.519, -3.764, -4.877], [0.0, -7.528, -4.877], [-2.173, -3.764, -4.877], [-4.346, 0.0, -4.877], [0.0, 0.0, -4.877], [-4.346, -7.528, -2.212], [-6.519, -3.764, -2.212], [0.0, -7.528, -2.212], [-2.173, -3.764, -2.212], [-4.346, 0.0, -2.212], [0.0, 0.0, -2.212], [-6.519, -8.782, -1.332], [0.0, -5.018, -1.332], [-2.173, -8.782, -1.332], [-4.346, -5.018, -1.332], [-6.519, -1.255, -1.332], [-2.173, -1.255, -1.332], [-6.519, -8.782, 1.332], [0.0, -5.018, 1.332], [-2.173, -8.782, 1.332], [-4.346, -5.018, 1.332], [-6.519, -1.255, 1.332], [-2.173, -1.255, 1.332], [-4.346, -7.528, 2.212], [-6.519, -3.764, 2.212], [0.0, -7.528, 2.212], [-2.173, -3.764, 2.212], [-4.346, 0.0, 2.212], [0.0, 0.0, 2.212], [-4.346, -7.528, 4.877], [-6.519, -3.764, 4.877], [0.0, -7.528, 4.877], [-2.173, -3.764, 4.877], [-4.346, 0.0, 4.877], [0.0, 0.0, 4.877], [-6.519, -8.782, 5.757], [0.0, -5.018, 5.757], [-2.173, -8.782, 5.757], [-4.346, -5.018, 5.757], [-6.519, -1.255, 5.757], [-2.173, -1.255, 5.757], [-6.545, -8.785, 8.4], [0.114, -5.037, 8.378], [-2.188, -8.9, 8.418], [-4.171, -5.059, 8.405], [-6.642, -1.231, 8.458], [-2.27, -1.192, 8.446], [-1.997, -3.694, 9.203], [-6.374, -3.77, 9.163], [-4.339, -7.597, 9.231], [-0.053, -7.554, 9.223], [2.058, -11.248, 9.409], [-4.483, -0.076, 9.483], [-3.903, -5.341, 12.272], [-6.074, -4.102, 11.754], [-0.225, -7.408, 11.838], [-1.831, -3.763, 11.878], [1.657, -10.833, 12.042], [-4.347, -7.816, 11.91], [-4.601, -0.102, 12.199], [-2.14, -8.838, 12.839], [0.344, -4.997, 12.782], [-6.734, -8.293, 12.902], [-4.908, -2.442, 13.434], [-1.402, -1.63, 13.305], [-6.996, 0.075, 13.21], [-7.614, -2.286, 14.332], [-3.455, -4.771, 15.062], [-7.32, -6.437, 14.827], [-2.116, -8.126, 15.72], [-6.45, -4.175, 15.79], [-4.766, -9.829, 15.716], [-2.878, -1.732, 15.861], [-0.418, -10.252, 17.416], [-5.304, -0.804, 17.176], [-1.117, -4.232, 16.746], [-4.869, -6.876, 16.682], [-3.348, -9.253, 18.263], [-4.164, -3.969, 17.912], [0.443, -7.071, 17.22], [0.134, -1.05, 16.504], [-6.402, -9.246, 18.227], [-7.306, -3.37, 18.516], [-2.276, -6.404, 18.48], [-4.436, -0.075, 20.118], [-1.285, -8.516, 20.565], [-1.684, -2.123, 18.917], [-5.81, -6.491, 19.493], [-7.362, -0.397, 19.484], [-4.302, -8.906, 21.047], [-4.857, -3.201, 20.64], [0.037, -5.708, 20.28], [-1.504, 0.442, 20.372], [-7.206, -8.396, 21.816], [-7.873, -2.824, 21.4], [-3.356, -5.816, 21.237], [-3.033, -12.237, 22.841]]}}, {"contact_face": "(001)", "contact_strains_percent": [-0.6, -4.4], "area_angstrom2": 98.1, "formula": "Cd42In30Mg34Se49", "electron_barrier_eV": -0.16, "hole_barrier_eV": 1.57, "interface_energy_J_per_m2": -0.86, "rough_electron_barrier_at_the_opposite_face_eV": -0.03, "k_mesh": [4, 2, 1], "largest_force_eV_per_angstrom": 0.071, "relaxation_settled": true, "thickest_mixed_layer_angstrom": 3.9, "contact_atoms": 64, "contact_atoms_over_3.6_angstrom_from_the_semiconductors": 41, "structure_from_the_learned_potential": {"lattice_angstrom": [[-8.692, 0.0, 0.0], [2.173, -11.292, 0.0], [1.333, 0.542, 42.279]], "species": ["In", "In", "In", "In", "In", "In", "In", "In", "In", "In", "Cd", "Cd", "Se", "Se", "Cd", "Mg", "Mg", "Mg", "Mg", "Cd", "Se", "Se", "Se", "Se", "Se", "Cd", "Cd", "Mg", "Mg", "Mg", "Mg", "Se", "Se", "Se", "Se", "Se", "Se", "Cd", "Cd", "Cd", "Cd", "Cd", "Cd", "Se", "Se", "Se", "Se", "Se", "Se", "Cd", "Cd", "Cd", "Cd", "Cd", "Cd", "Se", "Se", "Se", "Se", "Se", "Se", "Cd", "Cd", "Cd", "Cd", "Cd", "Cd", "Se", "Se", "Se", "Se", "Se", "Se", "Cd", "Cd", "Cd", "Cd", "Cd", "Cd", "Se", "Se", "Se", "Se", "Se", "Se", "Cd", "Cd", "Cd", "Cd", "Cd", "Cd", "Se", "Se", "Se", "Se", "Se", "Se", "Cd", "Cd", "Cd", "Cd", "Cd", "Cd", "Se", "Se", "Se", "Se", "Se", "Se", "Mg", "Mg", "Mg", "Mg", "Mg", "Mg", "In", "In", "In", "In", "In", "In", "In", "In", "In", "In", "Mg", "Mg", "Mg", "Mg", "Mg", "Mg", "Mg", "Mg", "Mg", "Mg", "In", "In", "In", "In", "In", "In", "In", "In", "In", "In", "Mg", "Mg", "Mg", "Mg", "Mg", "Mg", "Mg", "Mg", "Mg", "Mg"], "cartesian_positions_angstrom": [[-4.283, -7.76, -17.994], [0.029, -7.725, -17.928], [-6.488, -1.052, -17.886], [-2.155, -10.142, -17.852], [-4.264, -3.243, -17.812], [-6.47, -10.057, -17.793], [0.007, -3.194, -17.731], [-2.112, -1.01, -17.734], [-6.528, -5.415, -17.444], [-2.123, -5.405, -17.418], [-4.175, -1.125, -15.614], [-0.02, -0.785, -15.537], [-4.269, -7.816, -15.358], [-0.333, -8.119, -15.344], [-5.18, -3.916, -15.071], [-6.585, -8.941, -14.94], [0.629, -3.746, -14.881], [-2.492, -9.649, -14.813], [-2.205, -6.476, -14.149], [-6.468, -1.218, -13.95], [-2.174, -1.281, -12.965], [-0.267, -5.117, -12.9], [-4.138, -5.084, -12.791], [-6.549, -8.838, -12.397], [-2.229, -8.703, -12.39], [-4.569, -0.382, -11.967], [-6.222, -3.123, -11.921], [-0.162, -0.082, -11.925], [-2.162, -3.639, -11.901], [0.01, -7.528, -11.782], [-4.429, -7.509, -11.729], [-6.516, -3.761, -9.373], [-8.663, -0.062, -9.354], [-4.353, -0.011, -9.332], [-2.17, -3.73, -9.338], [0.002, -7.496, -9.239], [-4.379, -7.488, -9.197], [-6.534, -8.836, -8.407], [-0.014, -4.981, -8.4], [-2.187, -8.781, -8.415], [-4.337, -4.96, -8.397], [-6.488, -1.278, -8.387], [-2.174, -1.236, -8.402], [-6.519, -8.782, -5.757], [0.0, -5.018, -5.757], [-2.173, -8.782, -5.757], [-4.346, -5.018, -5.757], [-6.519, -1.255, -5.757], [-2.173, -1.255, -5.757], [-4.346, -7.528, -4.877], [-6.519, -3.764, -4.877], [0.0, -7.528, -4.877], [-2.173, -3.764, -4.877], [-4.346, 0.0, -4.877], [0.0, 0.0, -4.877], [-4.346, -7.528, -2.212], [-6.519, -3.764, -2.212], [0.0, -7.528, -2.212], [-2.173, -3.764, -2.212], [-4.346, 0.0, -2.212], [0.0, 0.0, -2.212], [-6.519, -8.782, -1.332], [0.0, -5.018, -1.332], [-2.173, -8.782, -1.332], [-4.346, -5.018, -1.332], [-6.519, -1.255, -1.332], [-2.173, -1.255, -1.332], [-6.519, -8.782, 1.332], [0.0, -5.018, 1.332], [-2.173, -8.782, 1.332], [-4.346, -5.018, 1.332], [-6.519, -1.255, 1.332], [-2.173, -1.255, 1.332], [-4.346, -7.528, 2.212], [-6.519, -3.764, 2.212], [0.0, -7.528, 2.212], [-2.173, -3.764, 2.212], [-4.346, 0.0, 2.212], [0.0, 0.0, 2.212], [-4.346, -7.528, 4.877], [-6.519, -3.764, 4.877], [0.0, -7.528, 4.877], [-2.173, -3.764, 4.877], [-4.346, 0.0, 4.877], [0.0, 0.0, 4.877], [-6.519, -8.782, 5.757], [0.0, -5.018, 5.757], [-2.173, -8.782, 5.757], [-4.346, -5.018, 5.757], [-6.519, -1.255, 5.757], [-2.173, -1.255, 5.757], [-6.51, -8.796, 8.436], [0.003, -5.028, 8.433], [-2.164, -8.797, 8.436], [-4.342, -5.028, 8.432], [-6.503, -1.249, 8.441], [-2.157, -1.249, 8.441], [-6.516, -3.764, 9.263], [-2.17, -3.763, 9.263], [-4.336, -7.54, 9.276], [0.009, -7.54, 9.276], [-2.154, -11.298, 9.314], [-6.5, -11.298, 9.312], [-2.184, -3.768, 11.954], [-6.529, -3.768, 11.953], [-4.311, -7.539, 11.966], [0.034, -7.541, 11.966], [-4.332, -0.001, 12.017], [-6.504, -11.293, 12.012], [-0.009, -5.029, 12.711], [-4.356, -5.028, 12.715], [-6.512, -1.274, 12.795], [-2.165, -1.274, 12.794], [-2.129, -8.765, 12.801], [-6.474, -8.766, 12.797], [-0.833, -9.501, 15.602], [-5.178, -9.499, 15.593], [-2.927, -7.263, 15.583], [-2.992, -2.681, 15.584], [-7.337, -2.681, 15.578], [-7.272, -7.262, 15.58], [-0.752, -4.992, 15.616], [-5.097, -4.99, 15.62], [-0.875, -0.481, 15.62], [-5.217, -0.48, 15.633], [-0.778, -7.225, 17.858], [-0.81, -2.738, 17.846], [-2.946, -4.982, 17.84], [-5.126, -7.224, 17.859], [1.355, -9.484, 17.853], [-3.008, -0.462, 17.877], [-5.155, -2.739, 17.854], [-7.29, -4.981, 17.838], [-2.993, -9.485, 17.862], [-7.36, -0.461, 17.866], [-7.318, -7.219, 20.101], [-7.329, -2.74, 20.07], [-0.801, -4.971, 20.126], [-2.972, -7.223, 20.1], [-5.159, -9.489, 20.078], [-0.799, -0.468, 20.067], [-2.975, -2.742, 20.081], [-5.148, -4.973, 20.146], [-0.795, -9.49, 20.093], [-5.163, -0.476, 20.076], [-0.784, -7.212, 22.297], [-0.782, -2.716, 22.331], [-2.967, -4.931, 22.385], [-5.156, -7.206, 22.309], [1.382, -9.516, 22.312], [-2.954, -0.49, 22.24], [-5.169, -2.74, 22.323], [-7.339, -4.918, 22.39], [-2.997, -9.529, 22.26], [-7.351, -0.465, 22.277]]}, "structure_relaxed_in_r2scan": {"lattice_angstrom": [[-8.692, 0.0, 0.0], [2.173, -11.292, 0.0], [1.293, 0.534, 42.329]], "species": ["In", "In", "In", "In", "In", "In", "In", "In", "In", "In", "Cd", "Cd", "Se", "Se", "Cd", "Mg", "Mg", "Mg", "Mg", "Cd", "Se", "Se", "Se", "Se", "Se", "Cd", "Cd", "Mg", "Mg", "Mg", "Mg", "Se", "Se", "Se", "Se", "Se", "Se", "Cd", "Cd", "Cd", "Cd", "Cd", "Cd", "Se", "Se", "Se", "Se", "Se", "Se", "Cd", "Cd", "Cd", "Cd", "Cd", "Cd", "Se", "Se", "Se", "Se", "Se", "Se", "Cd", "Cd", "Cd", "Cd", "Cd", "Cd", "Se", "Se", "Se", "Se", "Se", "Se", "Cd", "Cd", "Cd", "Cd", "Cd", "Cd", "Se", "Se", "Se", "Se", "Se", "Se", "Cd", "Cd", "Cd", "Cd", "Cd", "Cd", "Se", "Se", "Se", "Se", "Se", "Se", "Cd", "Cd", "Cd", "Cd", "Cd", "Cd", "Se", "Se", "Se", "Se", "Se", "Se", "Mg", "Mg", "Mg", "Mg", "Mg", "Mg", "In", "In", "In", "In", "In", "In", "In", "In", "In", "In", "Mg", "Mg", "Mg", "Mg", "Mg", "Mg", "Mg", "Mg", "Mg", "Mg", "In", "In", "In", "In", "In", "In", "In", "In", "In", "In", "Mg", "Mg", "Mg", "Mg", "Mg", "Mg", "Mg", "Mg", "Mg", "Mg"], "cartesian_positions_angstrom": [[-4.207, -7.777, -17.971], [0.079, -7.752, -17.903], [-6.471, -1.004, -17.888], [-2.128, -10.171, -17.908], [-4.225, -3.241, -17.806], [-6.446, -10.084, -17.815], [0.015, -3.172, -17.691], [-2.11, -0.998, -17.738], [-6.518, -5.346, -17.468], [-2.122, -5.399, -17.622], [-4.143, -1.122, -15.573], [-0.053, -0.756, -15.486], [-4.266, -7.847, -15.34], [-0.371, -8.121, -15.33], [-5.195, -3.862, -15.053], [-6.605, -8.944, -14.935], [0.626, -3.665, -14.781], [-2.508, -9.68, -14.763], [-2.226, -6.527, -14.079], [-6.479, -1.187, -13.909], [-2.141, -1.309, -12.926], [-0.286, -5.141, -12.874], [-4.151, -5.111, -12.759], [-6.552, -8.83, -12.386], [-2.229, -8.69, -12.34], [-4.554, -0.35, -12.02], [-6.305, -3.19, -11.994], [-0.118, -0.087, -11.963], [-2.176, -3.66, -11.887], [0.015, -7.533, -11.777], [-4.44, -7.51, -11.72], [-6.519, -3.764, -9.373], [-8.661, -0.06, -9.36], [-4.351, -0.017, -9.327], [-2.169, -3.74, -9.309], [0.004, -7.501, -9.217], [-4.378, -7.495, -9.172], [-6.536, -8.847, -8.427], [-0.0, -4.976, -8.416], [-2.185, -8.797, -8.439], [-4.348, -4.96, -8.413], [-6.491, -1.28, -8.408], [-2.17, -1.232, -8.424], [-6.519, -8.782, -5.757], [0.0, -5.018, -5.757], [-2.173, -8.782, -5.757], [-4.346, -5.018, -5.757], [-6.519, -1.255, -5.757], [-2.173, -1.255, -5.757], [-4.346, -7.528, -4.877], [-6.519, -3.764, -4.877], [0.0, -7.528, -4.877], [-2.173, -3.764, -4.877], [-4.346, 0.0, -4.877], [0.0, 0.0, -4.877], [-4.346, -7.528, -2.212], [-6.519, -3.764, -2.212], [0.0, -7.528, -2.212], [-2.173, -3.764, -2.212], [-4.346, 0.0, -2.212], [0.0, 0.0, -2.212], [-6.519, -8.782, -1.332], [0.0, -5.018, -1.332], [-2.173, -8.782, -1.332], [-4.346, -5.018, -1.332], [-6.519, -1.255, -1.332], [-2.173, -1.255, -1.332], [-6.519, -8.782, 1.332], [0.0, -5.018, 1.332], [-2.173, -8.782, 1.332], [-4.346, -5.018, 1.332], [-6.519, -1.255, 1.332], [-2.173, -1.255, 1.332], [-4.346, -7.528, 2.212], [-6.519, -3.764, 2.212], [0.0, -7.528, 2.212], [-2.173, -3.764, 2.212], [-4.346, 0.0, 2.212], [0.0, 0.0, 2.212], [-4.346, -7.528, 4.877], [-6.519, -3.764, 4.877], [0.0, -7.528, 4.877], [-2.173, -3.764, 4.877], [-4.346, 0.0, 4.877], [0.0, 0.0, 4.877], [-6.519, -8.782, 5.757], [0.0, -5.018, 5.757], [-2.173, -8.782, 5.757], [-4.346, -5.018, 5.757], [-6.519, -1.255, 5.757], [-2.173, -1.255, 5.757], [-6.505, -8.792, 8.413], [0.003, -5.024, 8.415], [-2.156, -8.796, 8.417], [-4.342, -5.023, 8.414], [-6.492, -1.254, 8.42], [-2.151, -1.251, 8.421], [-6.517, -3.766, 9.285], [-2.171, -3.764, 9.287], [-4.33, -7.538, 9.282], [0.015, -7.537, 9.288], [-2.147, -11.3, 9.327], [-6.49, -11.298, 9.311], [-2.171, -3.761, 11.952], [-6.517, -3.768, 11.951], [-4.283, -7.535, 11.94], [0.065, -7.534, 11.949], [-4.316, -0.001, 11.998], [-6.482, -11.286, 11.972], [-0.002, -5.028, 12.724], [-4.341, -5.034, 12.721], [-6.5, -1.268, 12.785], [-2.136, -1.258, 12.793], [-2.102, -8.766, 12.783], [-6.443, -8.77, 12.779], [-0.842, -9.476, 15.593], [-5.184, -9.479, 15.586], [-2.943, -7.249, 15.55], [-2.998, -2.7, 15.578], [-7.347, -2.723, 15.556], [-7.288, -7.256, 15.569], [-0.782, -5.002, 15.643], [-5.12, -5.005, 15.626], [-0.862, -0.488, 15.58], [-5.2, -0.49, 15.62], [-0.804, -7.237, 17.873], [-0.814, -2.729, 17.843], [-2.976, -4.98, 17.862], [-5.143, -7.236, 17.87], [1.364, -9.499, 17.851], [-2.999, -0.463, 17.857], [-5.168, -2.734, 17.856], [-7.313, -4.98, 17.857], [-2.986, -9.488, 17.862], [-7.359, -0.463, 17.845], [-7.313, -7.218, 20.118], [-7.337, -2.742, 20.062], [-0.811, -4.965, 20.154], [-2.984, -7.208, 20.116], [-5.172, -9.481, 20.091], [-0.806, -0.466, 20.048], [-2.986, -2.746, 20.064], [-5.166, -4.961, 20.165], [-0.798, -9.481, 20.086], [-5.175, -0.465, 20.053], [-0.783, -7.218, 22.305], [-0.791, -2.709, 22.327], [-2.997, -4.924, 22.4], [-5.149, -7.21, 22.356], [1.366, -9.54, 22.326], [-2.979, -0.501, 22.238], [-5.179, -2.726, 22.355], [-7.312, -4.906, 22.432], [-3.008, -9.531, 22.251], [-7.366, -0.47, 22.286]]}}, {"contact_face": "(001)", "contact_strains_percent": [5.4, -4.4], "area_angstrom2": 114.5, "formula": "Cd48In33Mg42Se58", "electron_barrier_eV": -0.55, "hole_barrier_eV": 1.97, "interface_energy_J_per_m2": -0.77, "rough_electron_barrier_at_the_opposite_face_eV": -0.24, "depth_of_the_deepest_atom_whose_bonding_differs_from_the_bulks_angstrom": 4.4, "k_mesh": [4, 2, 1], "largest_force_eV_per_angstrom": 0.048, "relaxation_settled": true, "thickest_mixed_layer_angstrom": 3.4, "contact_atoms": 75, "contact_atoms_over_3.6_angstrom_from_the_semiconductors": 47, "structure_from_the_learned_potential": {"lattice_angstrom": [[0.0, 7.528, 0.0], [-15.211, -3.764, 0.0], [4.467, 0.168, 41.815]], "species": ["In", "In", "In", "In", "In", "In", "In", "In", "In", "In", "In", "Cd", "Mg", "Mg", "Mg", "Se", "Se", "Se", "Mg", "Mg", "Se", "Mg", "Se", "Se", "Se", "Cd", "Se", "Mg", "Mg", "Cd", "Mg", "Cd", "Mg", "Cd", "Cd", "Se", "Se", "Se", "Se", "Se", "Se", "Se", "Cd", "Cd", "Cd", "Cd", "Cd", "Cd", "Cd", "Se", "Se", "Se", "Se", "Se", "Se", "Se", "Cd", "Cd", "Cd", "Cd", "Cd", "Cd", "Cd", "Se", "Se", "Se", "Se", "Se", "Se", "Se", "Cd", "Cd", "Cd", "Cd", "Cd", "Cd", "Cd", "Se", "Se", "Se", "Se", "Se", "Se", "Se", "Cd", "Cd", "Cd", "Cd", "Cd", "Cd", "Cd", "Se", "Se", "Se", "Se", "Se", "Se", "Se", "Cd", "Cd", "Cd", "Cd", "Cd", "Cd", "Cd", "Se", "Se", "Se", "Se", "Se", "Se", "Se", "Cd", "Cd", "Cd", "Cd", "Cd", "Cd", "Cd", "Mg", "Se", "Se", "Se", "Se", "Se", "Se", "Se", "Se", "Mg", "Mg", "Mg", "Mg", "Mg", "Mg", "Mg", "Mg", "Mg", "In", "In", "In", "In", "In", "In", "In", "In", "In", "In", "In", "Mg", "Mg", "Mg", "Mg", "Mg", "Mg", "Mg", "Mg", "Mg", "Mg", "Mg", "In", "In", "In", "In", "In", "In", "In", "In", "In", "In", "In", "Mg", "Mg", "Mg", "Mg", "Mg", "Mg", "Mg", "Mg", "Mg", "Mg", "Mg"], "cartesian_positions_angstrom": [[-10.688, 2.244, -17.897], [-13.445, 0.864, -17.755], [-0.9, 3.127, -17.439], [-14.765, 3.966, -17.576], [-12.054, -2.267, -17.665], [-9.315, -0.952, -17.598], [-2.442, 6.485, -17.318], [-5.264, 5.004, -17.265], [-7.881, 3.451, -17.347], [-3.836, 1.824, -17.213], [-6.494, 0.361, -17.23], [-3.072, 4.2, -15.425], [-11.994, 1.083, -15.264], [-0.203, 4.615, -14.924], [-1.698, 1.076, -15.133], [-11.05, 3.486, -15.042], [-9.596, 0.075, -14.938], [-14.787, 3.336, -14.606], [-8.59, 2.62, -14.587], [-6.28, -1.263, -14.51], [-13.473, -0.617, -13.986], [-11.103, -1.742, -13.894], [-8.053, 4.854, -13.128], [-6.571, 1.139, -12.968], [-4.296, 5.168, -12.909], [-12.573, 3.058, -12.63], [-2.36, 1.409, -12.659], [-8.614, -0.299, -12.074], [-0.456, 7.275, -12.065], [-1.854, 4.119, -11.987], [-6.181, 3.617, -11.923], [-14.34, 0.87, -11.788], [-4.398, 0.055, -11.873], [-11.311, 0.643, -11.692], [-11.19, -2.481, -11.251], [-8.63, -0.056, -9.431], [-0.018, 0.018, -9.474], [-13.105, -0.002, -9.383], [-6.461, 3.718, -9.381], [-4.348, -0.022, -9.324], [-2.216, 3.782, -9.308], [-10.823, 3.758, -9.012], [-15.3, -1.282, -8.401], [-10.816, -1.156, -8.338], [-13.118, 2.515, -8.404], [-6.492, -1.307, -8.395], [-8.565, 2.428, -8.41], [-2.145, 6.277, -8.397], [-4.327, 2.472, -8.383], [-15.211, -1.255, -5.757], [-10.865, -1.255, -5.757], [-13.038, 2.509, -5.757], [-6.519, -1.255, -5.757], [-8.692, 2.509, -5.757], [-2.173, 6.273, -5.757], [-4.346, 2.509, -5.757], [-13.038, 0.0, -4.877], [-8.692, 0.0, -4.877], [-10.865, 3.764, -4.877], [-4.346, 0.0, -4.877], [-6.519, 3.764, -4.877], [0.0, 0.0, -4.877], [-2.173, 3.764, -4.877], [-13.038, 0.0, -2.212], [-8.692, 0.0, -2.212], [-10.865, 3.764, -2.212], [-4.346, 0.0, -2.212], [-6.519, 3.764, -2.212], [0.0, 0.0, -2.212], [-2.173, 3.764, -2.212], [-15.211, -1.255, -1.332], [-10.865, -1.255, -1.332], [-13.038, 2.509, -1.332], [-6.519, -1.255, -1.332], [-8.692, 2.509, -1.332], [-2.173, 6.273, -1.332], [-4.346, 2.509, -1.332], [-15.211, -1.255, 1.332], [-10.865, -1.255, 1.332], [-13.038, 2.509, 1.332], [-6.519, -1.255, 1.332], [-8.692, 2.509, 1.332], [-2.173, 6.273, 1.332], [-4.346, 2.509, 1.332], [-13.038, 0.0, 2.212], [-8.692, 0.0, 2.212], [-10.865, 3.764, 2.212], [-4.346, 0.0, 2.212], [-6.519, 3.764, 2.212], [0.0, 0.0, 2.212], [-2.173, 3.764, 2.212], [-13.038, 0.0, 4.877], [-8.692, 0.0, 4.877], [-10.865, 3.764, 4.877], [-4.346, 0.0, 4.877], [-6.519, 3.764, 4.877], [0.0, 0.0, 4.877], [-2.173, 3.764, 4.877], [-15.211, -1.255, 5.757], [-10.865, -1.255, 5.757], [-13.038, 2.509, 5.757], [-6.519, -1.255, 5.757], [-8.692, 2.509, 5.757], [-2.173, 6.273, 5.757], [-4.346, 2.509, 5.757], [-15.186, -1.196, 8.45], [-10.884, -1.376, 8.444], [-12.983, 2.478, 8.428], [-6.355, -1.257, 8.542], [-8.715, 2.437, 8.42], [-2.148, 6.419, 8.455], [-4.17, 2.541, 8.418], [-8.721, -0.09, 9.102], [-2.046, 3.939, 9.366], [-6.455, 3.506, 9.126], [-12.995, -0.009, 9.308], [-15.11, 3.801, 9.263], [-10.857, 3.678, 9.431], [-3.987, 0.265, 9.806], [-6.634, -1.639, 11.033], [-2.656, 1.953, 11.783], [-14.464, -3.336, 11.896], [-8.767, -0.547, 11.93], [-6.421, 3.488, 11.868], [-12.861, -0.052, 12.0], [-10.686, 3.42, 12.07], [-1.454, 5.027, 11.919], [-4.796, -0.635, 12.363], [-0.288, 2.765, 12.726], [-3.919, 4.327, 12.716], [-1.643, -0.15, 12.853], [-14.186, 1.91, 13.04], [-10.659, 0.984, 13.043], [-8.582, 4.47, 13.083], [-12.394, -2.459, 13.304], [-4.076, 1.424, 13.947], [-7.035, 0.076, 13.848], [-14.529, -1.671, 15.559], [-3.464, 3.824, 15.657], [-13.105, 2.77, 15.672], [-0.608, 5.041, 15.61], [-11.7, -0.401, 15.664], [-6.293, 2.382, 15.705], [-9.13, 1.201, 15.726], [-1.95, 0.394, 15.743], [-10.374, 4.188, 15.734], [-7.558, -2.2, 15.78], [-4.789, -0.898, 15.944], [-11.129, 1.954, 17.857], [-9.702, -1.172, 17.874], [-8.313, 3.26, 17.928], [-13.812, 0.485, 17.805], [-12.487, -2.514, 17.845], [-1.334, 2.794, 17.738], [0.065, -0.226, 17.864], [-4.092, 1.476, 17.751], [-2.634, 5.811, 17.929], [-6.938, 0.162, 17.818], [-5.471, 4.455, 17.961], [-10.461, 4.152, 20.038], [-9.03, 1.044, 19.939], [-7.599, -2.037, 19.98], [-13.17, 2.731, 20.095], [-11.831, -0.251, 20.045], [-0.614, 5.002, 20.08], [-14.53, -1.714, 20.062], [-3.31, 3.552, 20.036], [-2.001, 0.609, 20.039], [-6.133, 2.273, 20.02], [-4.741, -0.755, 19.98], [-11.151, 1.926, 22.245], [-9.718, -1.128, 22.039], [-8.329, 3.266, 21.973], [-13.843, 0.521, 22.43], [-12.527, -2.491, 22.24], [-1.306, 2.822, 22.362], [-0.008, -0.215, 22.277], [-3.975, 1.377, 22.234], [-2.674, 5.82, 22.228], [-6.878, 0.107, 22.018], [-5.429, 4.549, 22.026]]}, "structure_relaxed_in_r2scan": {"lattice_angstrom": [[0.0, 7.528, 0.0], [-15.211, -3.764, 0.0], [4.459, 0.134, 42.039]], "species": ["In", "In", "In", "In", "In", "In", "In", "In", "In", "In", "In", "Cd", "Mg", "Mg", "Mg", "Se", "Se", "Se", "Mg", "Mg", "Se", "Mg", "Se", "Se", "Se", "Cd", "Se", "Mg", "Mg", "Cd", "Mg", "Cd", "Mg", "Cd", "Cd", "Se", "Se", "Se", "Se", "Se", "Se", "Se", "Cd", "Cd", "Cd", "Cd", "Cd", "Cd", "Cd", "Se", "Se", "Se", "Se", "Se", "Se", "Se", "Cd", "Cd", "Cd", "Cd", "Cd", "Cd", "Cd", "Se", "Se", "Se", "Se", "Se", "Se", "Se", "Cd", "Cd", "Cd", "Cd", "Cd", "Cd", "Cd", "Se", "Se", "Se", "Se", "Se", "Se", "Se", "Cd", "Cd", "Cd", "Cd", "Cd", "Cd", "Cd", "Se", "Se", "Se", "Se", "Se", "Se", "Se", "Cd", "Cd", "Cd", "Cd", "Cd", "Cd", "Cd", "Se", "Se", "Se", "Se", "Se", "Se", "Se", "Cd", "Cd", "Cd", "Cd", "Cd", "Cd", "Cd", "Mg", "Se", "Se", "Se", "Se", "Se", "Se", "Se", "Se", "Mg", "Mg", "Mg", "Mg", "Mg", "Mg", "Mg", "Mg", "Mg", "In", "In", "In", "In", "In", "In", "In", "In", "In", "In", "In", "Mg", "Mg", "Mg", "Mg", "Mg", "Mg", "Mg", "Mg", "Mg", "Mg", "Mg", "In", "In", "In", "In", "In", "In", "In", "In", "In", "In", "In", "Mg", "Mg", "Mg", "Mg", "Mg", "Mg", "Mg", "Mg", "Mg", "Mg", "Mg"], "cartesian_positions_angstrom": [[-10.701, 2.36, -17.889], [-13.474, 0.914, -17.774], [-0.88, 3.14, -17.483], [-14.802, 4.041, -17.572], [-12.101, -2.12, -17.747], [-9.268, -0.942, -17.648], [-2.388, 6.464, -17.331], [-5.19, 4.939, -17.203], [-7.845, 3.464, -17.428], [-3.774, 1.8, -17.249], [-6.448, 0.371, -17.236], [-3.022, 4.184, -15.318], [-12.047, 1.007, -15.258], [-0.127, 4.671, -15.026], [-1.656, 1.09, -15.104], [-10.987, 3.343, -15.08], [-9.66, -0.032, -15.033], [-14.757, 3.37, -14.484], [-8.518, 2.548, -14.643], [-6.273, -1.362, -14.537], [-13.53, -0.645, -13.924], [-11.194, -1.855, -14.042], [-8.083, 4.83, -13.136], [-6.619, 1.129, -12.958], [-4.365, 5.176, -12.821], [-12.522, 3.08, -12.649], [-2.39, 1.406, -12.635], [-8.634, -0.334, -12.07], [-0.472, 7.336, -12.034], [-1.844, 4.129, -12.109], [-6.233, 3.595, -11.916], [-14.325, 0.956, -11.804], [-4.432, 0.064, -11.877], [-11.345, 0.581, -11.818], [-11.194, -2.414, -11.321], [-8.616, -0.063, -9.401], [-0.011, 0.028, -9.44], [-13.071, -0.019, -9.358], [-6.459, 3.712, -9.358], [-4.346, -0.012, -9.309], [-2.201, 3.788, -9.341], [-10.813, 3.762, -9.055], [-15.282, -1.252, -8.431], [-10.811, -1.173, -8.364], [-13.088, 2.508, -8.443], [-6.484, -1.308, -8.418], [-8.587, 2.433, -8.437], [-2.14, 6.268, -8.43], [-4.294, 2.491, -8.41], [-15.211, -1.255, -5.757], [-10.865, -1.255, -5.757], [-13.038, 2.509, -5.757], [-6.519, -1.255, -5.757], [-8.692, 2.509, -5.757], [-2.173, 6.273, -5.757], [-4.346, 2.509, -5.757], [-13.038, 0.0, -4.877], [-8.692, 0.0, -4.877], [-10.865, 3.764, -4.877], [-4.346, 0.0, -4.877], [-6.519, 3.764, -4.877], [0.0, 0.0, -4.877], [-2.173, 3.764, -4.877], [-13.038, 0.0, -2.212], [-8.692, 0.0, -2.212], [-10.865, 3.764, -2.212], [-4.346, 0.0, -2.212], [-6.519, 3.764, -2.212], [0.0, 0.0, -2.212], [-2.173, 3.764, -2.212], [-15.211, -1.255, -1.332], [-10.865, -1.255, -1.332], [-13.038, 2.509, -1.332], [-6.519, -1.255, -1.332], [-8.692, 2.509, -1.332], [-2.173, 6.273, -1.332], [-4.346, 2.509, -1.332], [-15.211, -1.255, 1.332], [-10.865, -1.255, 1.332], [-13.038, 2.509, 1.332], [-6.519, -1.255, 1.332], [-8.692, 2.509, 1.332], [-2.173, 6.273, 1.332], [-4.346, 2.509, 1.332], [-13.038, 0.0, 2.212], [-8.692, 0.0, 2.212], [-10.865, 3.764, 2.212], [-4.346, 0.0, 2.212], [-6.519, 3.764, 2.212], [0.0, 0.0, 2.212], [-2.173, 3.764, 2.212], [-13.038, 0.0, 4.877], [-8.692, 0.0, 4.877], [-10.865, 3.764, 4.877], [-4.346, 0.0, 4.877], [-6.519, 3.764, 4.877], [0.0, 0.0, 4.877], [-2.173, 3.764, 4.877], [-15.211, -1.255, 5.757], [-10.865, -1.255, 5.757], [-13.038, 2.509, 5.757], [-6.519, -1.255, 5.757], [-8.692, 2.509, 5.757], [-2.173, 6.273, 5.757], [-4.346, 2.509, 5.757], [-15.188, -1.206, 8.415], [-10.894, -1.377, 8.404], [-12.975, 2.483, 8.396], [-6.376, -1.287, 8.486], [-8.722, 2.423, 8.392], [-2.13, 6.388, 8.423], [-4.156, 2.531, 8.399], [-8.735, -0.095, 9.134], [-2.032, 3.908, 9.421], [-6.454, 3.473, 9.128], [-13.001, -0.003, 9.288], [-15.114, 3.794, 9.265], [-10.855, 3.69, 9.436], [-3.995, 0.228, 9.742], [-6.668, -1.684, 10.993], [-2.583, 1.909, 11.744], [-14.426, -3.366, 11.844], [-8.794, -0.584, 11.855], [-6.4, 3.452, 11.834], [-12.854, -0.053, 11.941], [-10.656, 3.411, 12.042], [-1.444, 5.021, 11.905], [-4.793, -0.648, 12.222], [-0.232, 2.754, 12.697], [-3.908, 4.34, 12.717], [-1.576, -0.164, 12.909], [-14.148, 1.896, 13.038], [-10.654, 0.977, 13.049], [-8.557, 4.431, 13.113], [-12.371, -2.471, 13.273], [-4.112, 1.415, 13.835], [-7.041, 0.106, 13.724], [-14.538, -1.725, 15.543], [-3.492, 3.829, 15.642], [-13.119, 2.743, 15.664], [-0.645, 5.058, 15.586], [-11.734, -0.431, 15.613], [-6.273, 2.333, 15.638], [-9.109, 1.126, 15.667], [-2.002, 0.474, 15.776], [-10.413, 4.153, 15.732], [-7.607, -2.114, 15.754], [-4.825, -0.803, 15.921], [-11.122, 1.903, 17.872], [-9.728, -1.162, 17.866], [-8.314, 3.232, 17.883], [-13.846, 0.492, 17.823], [-12.521, -2.512, 17.886], [-1.333, 2.797, 17.799], [0.059, -0.257, 17.89], [-4.117, 1.507, 17.844], [-2.672, 5.835, 17.933], [-6.955, 0.18, 17.883], [-5.5, 4.499, 17.929], [-10.434, 4.152, 20.045], [-9.026, 1.046, 19.994], [-7.61, -2.001, 20.075], [-13.195, 2.766, 20.165], [-11.846, -0.249, 20.095], [-0.637, 5.052, 20.17], [-14.553, -1.7, 20.149], [-3.319, 3.58, 20.108], [-2.017, 0.613, 20.153], [-6.154, 2.341, 20.071], [-4.742, -0.763, 20.079], [-11.146, 1.965, 22.328], [-9.739, -1.09, 22.159], [-8.35, 3.279, 22.13], [-13.84, 0.51, 22.547], [-12.525, -2.499, 22.346], [-1.27, 2.783, 22.525], [0.032, -0.242, 22.474], [-3.982, 1.394, 22.396], [-2.617, 5.8, 22.431], [-6.899, 0.183, 22.169], [-5.43, 4.57, 22.186]]}}], "notes_on_the_results": {"notes": ["in cells 1, 2 and 3 the two interfaces together are rich in the semiconductor's anions, as the search could choose among a face's endings and add atoms; a real contact with fewer to draw on could have another barrier", "at electron barriers under 0.16 eV the Fermi level is inside r²SCAN's own conduction band, whose electrons may hold the barrier up", "in all of its cells the two crystals have mixed, so the interface isn't abrupt: the barrier there is that of the mixed layer found, and not of the contact's own crystal and face, and the interface energy includes the heat of that reaction, as far as this thin cell and short search let it go", "the search could add or remove atoms at the chemical potentials given, as if from a reservoir, and the interface energy includes what that gained; had the two crystals been their only source, with pure elements left over, the same cells would give −0.28 J/m², or less if those elements reacted in turn", "in cell 1 the thin contact has sheared, changed its structure or lost its order, as most atoms in its middle have left its crystal's sites, and the interface energy includes what that gained", "the calculated gap is 0.2 to 0.4 eV narrower than the measured one"]}, "run_times": ["structure search with the learned potential PET-MAD, 3 runs (143 to 181 atoms): 756 to 833 s each on 16 vCPUs (AMD EPYC).", "r²SCAN relaxation in our DFT code, 2 runs (143 to 155 atoms): 331 to 454 s each on 16 vCPUs (AMD EPYC).", "r²SCAN single point in our DFT code (143 atoms): 1,371 s on 16 vCPUs (Intel Xeon).", "r²SCAN single point in our DFT code, 2 runs (155 to 181 atoms): 134 to 217 s each on 60 vCPUs (AMD EPYC).", "r²SCAN relaxation in our DFT code (181 atoms): 331 s on 60 vCPUs (AMD EPYC)."]}